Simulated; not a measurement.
{"formula": "YPdPtAg", "space_group": "Pmmm", "property": "plasma frequency and Fermi velocity", "method": {"name": "r²SCAN", "program": "The DFT code and BoltzTraP2 26.3.1", "known_error": "In our tests on 28 metals, its plasma frequencies missed the measured ones by 13% in the median and were mostly too high, most of all in the magnets Fe and FeSn, at 1.7 and 2.6 times the measured."}, "notes": ["BoltzTraP2 interpolated the bands from 468 irreducible k-points. The sums over the Fermi surface are at 300 K, without spin–orbit coupling. The plasma frequency is Drude's, unscreened. All electrons are taken to have one mean free path λ, which isn't calculated. Correlations that make electrons heavier are left out."], "structure": {"cell": {"a": 3.947, "b": 4.2, "c": 4.321}, "sites": [["Y", "1a", 0, 0, 0], ["Pd", "1d", 0.5, 0, 0.5], ["Pt", "1f", 0.5, 0.5, 0], ["Ag", "1g", 0, 0.5, 0.5]], "relaxed_in": "r²SCAN", "starting_structure": "a calculated one from the Alexandria database"}, "values": {"plasma_frequency_eV": 3.56, "rms_fermi_velocity_1e5_m_per_s": 6.92, "resistivity_times_mean_free_path_1e-16_ohm_m2": 31.0, "lowest_plasma_frequency_eV": 3.4, "highest_plasma_frequency_eV": 3.71, "resistivity_times_mean_free_path_along_best_axis_1e-16_ohm_m2": 29.2, "resistivity_times_mean_free_path_along_worst_axis_1e-16_ohm_m2": 33.1}, "ground_state": {"method": "r²SCAN", "program": "dft", "energy_above_hull_meV_per_atom": 49, "magnetic_order": "none"}, "notes_on_the_results": {"notes": ["The plasma frequency is 3.71 eV along c, 3.56 along a and 3.40 along b, with a root mean square of 3.56. On their own k-mesh, these sums have 0.18 states per eV and atom at the Fermi level.", "The resistivity times λ is 29.2 × 10⁻¹⁶ Ω m² along c, 31.0 along b and 33.1 along a, with a harmonic mean of 31.0."]}, "run_times": {"this_property": ["r²SCAN single point with band energies, 3 runs (4 atoms, 640 k-points): from 9 s (bands at 180 k-points) to 16 s (bands at 320 k-points) on 4 vCPUs, summing to 36 s.", "BoltzTraP2, band interpolation and Boltzmann transport, 2 runs (4 atoms, 3 bands): 7 s (180 irreducible k-points) and 7 s (468 irreducible k-points) on 4 vCPUs (AMD EPYC).", "Together these used 3.3 vCPU-minutes."]}}